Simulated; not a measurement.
{"formula": "ZnBeTe2", "space_group": "Pna2_1", "property": "electronic permittivity and Born charges", "method": {"name": "HSE06 perturbation theory, with the ions held, on the structure from r²SCAN+rVV10", "program": "dft", "known_error": "In our tests of HSE06 on 19 crystals without moments, the electronic permittivity was typically 2% from the measured one, and at worst 35% too low."}, "notes": ["The indices and the reflectance, at normal incidence, hold well below the gap and above the vibrations, and the polarisability is by Clausius and Mossotti's relation. A single permittivity is a mean over directions, and the single index and the reflectance follow from the mean electronic permittivity. The principal indices are listed lowest first, and the birefringence is their spread.", "Tensors have x along a and y in the plane of a and b, and a Born tensor is that of the atom at its site's listed position, with a row for each direction of the field. An element's sites are numbered in the structure's order.", "The structure's stability wasn't tested in HSE06.", "The values leave out spin–orbit coupling.", "The remaining notes are on the crystal's structure and ground state.", "The gap in r²SCAN+rVV10 is typically 20 to 30% too narrow, by our tests.", "With spin–orbit coupling a gap in r²SCAN+rVV10 is usually too narrow, so it needn't be nearer the real one than the gap without."], "values": {"electronic_permittivity": 7.05, "refractive_index": 2.65, "principal_refractive_indices": [2.635, 2.651, 2.678], "birefringence": 0.043, "reflectance_below_the_gap": 0.205, "electronic_polarisability_Å3_per_formula_unit": 16.0, "electronic_permittivity_tensor": [[6.94, 0, 0], [0, 7.03, 0], [0, 0, 7.17]], "born_charges_e": [{"site": "Zn", "mean": 1.92, "tensor": [[1.84, -0.03, 0.05], [0.07, 1.91, 0.06], [-0.01, -0.06, 2.0]]}, {"site": "Be", "mean": 1.44, "tensor": [[1.44, 0.03, -0.03], [-0.07, 1.37, -0.06], [0.02, 0.06, 1.51]]}, {"site": "Te1", "mean": -1.69, "tensor": [[-1.58, -0.03, 0], [-0.03, -1.65, -0.04], [-0.02, -0.06, -1.83]]}, {"site": "Te2", "mean": -1.67, "tensor": [[-1.7, 0.04, 0.02], [0.01, -1.63, 0.02], [0.02, 0.04, -1.69]]}]}, "structure": {"cell": {"a": 7.128, "b": 8.268, "c": 6.81}, "sites": [["Zn", "4a", 0.0863, 0.1241, 0], ["Be", "4a", 0.0787, 0.6257, 0.0017], ["Te", "4a", 0.071, 0.6132, 0.6414], ["Te", "4a", 0.0955, 0.1368, 0.6142]], "relaxed_in": "r²SCAN+rVV10", "starting_structure": "a calculated one from the Alexandria database"}, "ground_state": {"method": "r²SCAN+rVV10", "program": "dft", "energy_above_hull_meV_per_atom": 10, "magnetic_order": "none"}, "run_times": {"this_property": ["HSE06 single point (16 atoms, 3×3×3 k-mesh): 57 s on 16 vCPUs (Intel Xeon).", "HSE06 DFPT permittivity and Born charges with their ground state (16 atoms, 3×3×3 k-mesh, further k-points of its own for the field's response): 4.4 min on 32 vCPUs (Intel Xeon).", "Together these used 2.6 vCPU-hours."]}}